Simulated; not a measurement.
{"formula": "Bi2S6O21", "space_group": "P-1", "property": "point defect", "of": {"defect": "C on O's site", "site": ["O", "2i", 0.2609, 0.7162, 0.442]}, "method": {"name": "r²SCAN supercell at one k-point, searched from several starting structures in PBEsol, corrected for its size, and set against HSE06's band edges", "program": "VASP 6.6.1, with our DFT code for the band edges and the permittivity, and pydefect 0.10.1 for the correction", "known_error": "Twenty-four acceptors' levels were 0.26 eV from measured ones on average, and mostly too deep; formation energies were 0.5 eV off for Schottky and Frenkel pairs, nearly all in halides, and a like calculation of neutral oxygen vacancies was 0.8 eV off."}, "notes": ["The band edges are HSE06's, by our DFT code, 6.0 eV apart. Aligned by the mean electrostatic potential, HSE06's valence-band top lies 0.78 eV below r²SCAN's, and its conduction-band bottom 0.32 eV above r²SCAN's, whose gap is 4.86 eV with the supercell's settings. These values leave out spin–orbit coupling, which narrows the ground state's gap by 1.14 eV. Unless it is said below, a deep level stays put while those edges move, so its depth changes by that edge's shift.", "Only the nearest neighbours are listed, so longer bonds may be left out. An element's sites are numbered in the order in which the structure lists them.", "The remaining notes are on the crystal's structure and ground state.", "With spin–orbit coupling a gap in r²SCAN is usually too narrow, so it needn't be nearer the real one than the gap without."], "caution": "Some of these results are doubtful; see the notes after them.", "structure": {"cell": {"a": 6.623, "b": 10.239, "c": 11.66, "alpha": 90.78, "beta": 96.42, "gamma": 94.46}, "sites": [["Bi", "2i", 0.0821, 0.0927, 0.2639], ["Bi", "2i", 0.3326, 0.4138, 0.7196], ["S", "2i", 0.0812, 0.8112, 0.4512], ["S", "2i", 0.1413, 0.445, 0.2375], ["S", "2i", 0.172, 0.1672, 0.9297], ["S", "2i", 0.2023, 0.6686, 0.9063], ["S", "2i", 0.4268, 0.0694, 0.7733], ["S", "2i", 0.4586, 0.7022, 0.5398], ["O", "2i", 0.0028, 0.9106, 0.1304], ["O", "2i", 0.0054, 0.5087, 0.6904], ["O", "2i", 0.0236, 0.422, 0.1108], ["O", "2i", 0.0314, 0.8035, 0.569], ["O", "2i", 0.0747, 0.2476, 0.6344], ["O", "2i", 0.16, 0.9409, 0.42], ["O", "2i", 0.1761, 0.7761, 0.8259], ["O", "2i", 0.1834, 0.1666, 0.0529], ["O", "2i", 0.206, 0.2969, 0.8826], ["O", "2i", 0.2148, 0.3203, 0.2734], ["O", "2i", 0.2256, 0.703, 0.0254], ["O", "2i", 0.2433, 0.0081, 0.707], ["O", "2i", 0.2609, 0.7162, 0.442], ["O", "2i", 0.306, 0.5423, 0.2217], ["O", "2i", 0.3455, 0.5789, 0.8708], ["O", "2i", 0.3702, 0.0881, 0.9049], ["O", "2i", 0.3736, 0.6258, 0.6294], ["O", "2i", 0.4087, 0.0141, 0.2096], ["O", "2i", 0.4178, 0.3733, 0.5282], ["O", "2i", 0.4577, 0.1683, 0.426], ["O", "2i", 0.4846, 0.1992, 0.7338]], "relaxed_in": "r²SCAN", "starting_structure": "a calculated one from the Materials Project"}, "values": {"stable_charges": null, "transition_levels": null, "formation_energy_with_fermi_level_at_valence_band_top_eV": null, "formation_energy_with_fermi_level_in_mid_gap_eV": null}, "ground_state": {"method": "r²SCAN", "program": "our DFT code", "energy_above_hull_meV_per_atom": 0, "magnetic_order": "none"}, "notes_on_the_results": {"notes": ["Charges from +2 to −2 were calculated, in a supercell of 116 atoms whose images lie 11.8 Å apart. There, at one mean-value k-point, away from Γ, VASP relaxed 82 defect structures with PBEsol, and then, with r²SCAN, the best at each charge that the defect held. A relaxation stops, often at its first step in the second functional, once it is predicted to gain under 4 meV more in the first or 8 meV in the second, and that gain is counted. One that runs out of steps may have up to 50 meV left. The size correction (after Kumagai and Oba) uses a static permittivity of 9.9 to 17.2 by axis. Each of three sites of O had its own search through the charges. The numbers here are for the site O13, on which the defect costs least in PBEsol at a charge of −2. Of the 21 sites that O has, only three were calculated.", "The defect's levels aren't settled, since at a charge of +2 a run didn't finish or didn't settle.", "The study goes on without counting those runs of the defect, so none of the numbers below is settled. As the Fermi level rises through the gap, the defect's charge goes from +2 to +1, then −1, then −2. (+2/+1) lies 1.79 eV above the valence-band top and 4.17 eV below the conduction-band bottom. (+1/−1) lies 3.40 eV above the valence-band top and 2.55 eV below the conduction-band bottom. It takes more than one electron at once (negative U), and there the charge 0 lies 0.83 eV higher. (−1/−2) lies 3.99 eV above the valence-band top and 1.96 eV below the conduction-band bottom.", "At a charge of −2, it has 2 S at 1.58 Å, where O had 2 S at 1.61 to 1.65 Å. At a charge of −1, with one unpaired electron and 67% of the atoms' spin on one C, it has 2 S at 1.68 Å, where O had 2 S at 1.61 to 1.65 Å. At a charge of +1, with one unpaired electron and 75% of the atoms' spin on three O and one S, it has 1 O at 1.17 Å, where O had 2 S at 1.61 to 1.65 Å (of which 2 S are now 1.83 to 1.99 Å away), and lies 0.7 Å off the site, and one O atom has moved 1.3 Å off its site. At a charge of +2, it has 1 O at 1.18 Å, where O had 2 S at 1.61 to 1.65 Å (of which 2 S are now 1.81 to 1.88 Å away), and lies 0.8 Å off the site, and one S atom has moved 1.3 Å off its site.", "Formation energy, not settled: 4.29 eV with the Fermi level in mid-gap (−0.47 eV at the valence-band top and 0.21 eV at the conduction-band bottom), under the conditions of growth that favour the defect most, with chemical potentials, counted from the elements at 0 K, of −0.88 eV for C and −1.61 eV for O, in equilibrium with elemental S, solid Bi₂(SO₄)₃ from the Materials Project and solid CO₂ from the Materials Project. Where the energy is below zero, the defect would form until it had moved the Fermi level.", "At a charge of −2 the defect can capture a hole from the valence-band top, which frees 3.99 eV. Its luminescence isn't settled, since its levels aren't, so these numbers are only for information. The atoms then move, by 3.7 amu^½ Å in mass-weighted distance, and give 1.32 eV to phonons, so the emission peaks at 2.67 eV. Of that relaxation, 0.37 eV is the correction for the cell's size, mostly for the ions' polarisation beyond it. The motion and its forces are only those within the cell. By the forces that set off that motion, the phonons' mean energy is 93 meV, and so the Huang–Rhys factor is 14. That makes the band 0.82 eV wide at half its height in the cold, and 0.85 eV at 300 K. The two states' parabolas cross 1.3 eV up, which is the classical barrier to capture without light. Any error in HSE06's gap passes into these energies.", "At a charge of +2 at least one starting structure didn't settle, or rearranged the whole cell, and is left out.", "The levels on the other sites are only for information, and are from r²SCAN's energies, counted from HSE06's valence-band top. On O11 it costs 0.31 eV less in mid-gap, and has (+2/+1) at 2.28 eV; (+1/0) at 3.01 eV; (0/−1) at 3.30 eV; (−1/−2) at 5.18 eV, though that isn't settled. On O21 it costs 0.18 eV less in mid-gap, and has (+2/0) at 2.82 eV; (0/−2) at 4.27 eV, though that isn't settled. On O11 the levels aren't settled, since at a charge of +2, +1, −1 and −2 a run didn't finish or didn't settle. On O21 the levels aren't settled, since at a charge of +2 the whole cell rearranged. Started from the same rearrangement, the perfect supercell gains nothing that matters in PBEsol, so the rearrangement is the defect's own, and reaches too far for this cell. So a lower state on another site may have been missed.", "The remaining notes are on the crystal's structure and ground state.", "The ground state's band edges weren't searched for again with spin–orbit coupling, so its gap with that may be too wide.", "Without spin–orbit coupling, a wide gap in r²SCAN of an oxide of Bi is typically within about 10% of the measured edge of absorption."]}, "run_times": {"this_property": ["Our DFT code, r²SCAN single point, 2 runs (58 atoms): 15 s (16 k-points) and 37 s (60 k-points) on 16 vCPUs (AMD EPYC).", "Our DFT code, HSE06 single point with band energies (58 atoms, 8 k-points, bands at 4 k-points): 5.1 min on 32 vCPUs (AMD EPYC).", "Our DFT code, r²SCAN single point with band energies (58 atoms, 30 k-points, bands at 4 k-points): 27 s on 16 vCPUs (AMD EPYC).", "Our DFT code, r²SCAN DFPT Γ-point phonons, permittivity and Born charges with their ground state (58 atoms, 16 k-points, further k-points of its own for the field's response): 5.3 min on 16 vCPUs (AMD EPYC).", "pydefect, finite-size charge corrections, 71 runs: 2 to 12 s each on 4 vCPUs, summing to 3.7 min.", "Its runs, timed or not, include those on the perfect crystal, and any on an element, but not those behind its hull of competing phases."]}}